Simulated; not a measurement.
{"formula": "Nb3Si(PO4)6", "space_group": "R3", "property": "relaxed structure and formation energy", "method": {"name": "r²SCAN", "program": "dft", "known_error": "On oxides and halides in our tests, it missed measured formation enthalpies by 0.07 eV per atom and volumes by 1% on average. Its competing phases and elements may have used any of our builds. Put on one zero, their energies agreed within 0.13 meV per atom in nine of ten, but about one magnetic run in fifty ended in another state."}, "notes": ["A learned potential took the relaxation's first steps, and DFT finished it. No distortion of lower symmetry was looked for, except any that an order of spins or orbitals brings, so the crystal may be unstable against one.", "The hull is built from a list of measured and predicted phases of these elements, in the same method. Most of those were relaxed by a learned potential and then loosely by DFT, which in a few left the potential's cell as it was.", "In our tests the cohesive energies of 22 transition metals missed by 0.4 eV per atom on average, and a compound carries its elements' errors in proportion.", "A label such as Nb1 counts that element's sites, in the structure's order.", "Our list of phases has no other structure of this formula, so none was compared.", "r²SCAN can choose the wrong magnetic order, or give one to a crystal that really has none."], "caution": "Some of these results are doubtful; see the notes after them.", "structure": {"cell": {"a": 8.557, "c": 21.69}, "sites": [["Nb", "3a", 0, 0, 0], ["Nb", "3a", 0, 0, 0.2176], ["Nb", "3a", 0, 0, 0.498], ["Si", "3a", 0, 0, 0.7158], ["P", "9b", 0.0527, 0.3614, 0.7754], ["P", "9b", 0.0632, 0.6719, 0.2794], ["O", "9b", 0.0081, 0.1917, 0.0528], ["O", "9b", 0.036, 0.8389, 0.5542], ["O", "9b", 0.0172, 0.1726, 0.7645], ["O", "9b", 0.061, 0.8472, 0.2718], ["O", "9b", 0.153, 0.4629, 0.1175], ["O", "9b", 0.1505, 0.684, 0.6185], ["O", "9b", 0.1692, 0.4439, 0.8325], ["O", "9b", 0.1711, 0.6834, 0.3363]], "relaxed_in": "r²SCAN", "before_relaxation": {"source": "a guess, made by putting other elements into another crystal's structure, and relaxing or resizing it with learned potentials", "space_group": "R3", "cell": {"a": 8.524, "c": 21.899}, "sites": [["Nb", "3a", 0, 0, 0], ["Nb", "3a", 0, 0, 0.216], ["Nb", "3a", 0, 0, 0.4969], ["Si", "3a", 0, 0, 0.7137], ["P", "9b", 0.0554, 0.3637, 0.7736], ["P", "9b", 0.0673, 0.6752, 0.2786], ["O", "9b", 0.0261, 0.1992, 0.0529], ["O", "9b", 0.0303, 0.8357, 0.5535], ["O", "9b", 0.0456, 0.1846, 0.7618], ["O", "9b", 0.05, 0.8435, 0.2683], ["O", "9b", 0.1408, 0.4677, 0.1174], ["O", "9b", 0.1547, 0.6972, 0.6203], ["O", "9b", 0.1736, 0.4532, 0.8301], ["O", "9b", 0.1879, 0.7109, 0.3338]]}}, "values": {"formation_energy_eV_per_atom": -2.587, "energy_above_hull_meV_per_atom": 3, "cohesive_energy_eV_per_atom": 5.89, "band_gap_eV": 0.21, "gap_is_direct": false, "least_direct_gap_eV": 0.23, "density_g_per_cm3": 3.17, "volume_Å3_per_atom": 13.49, "magnetic_order": "ferromagnetic", "kind_of_order_is_decided_in_this_method": false, "net_moment_μB_per_formula_unit": 1.0, "dimensions_of_bonding": 3, "is_polar": true, "nearest_neighbours_Å": {"P–O": 1.51, "Si–O": 1.76, "Nb–O": 1.94}, "neighbours": {"Nb1 and Nb3": "6 O at 1.94 to 1.98 Å [NbO₆ octahedron, angles 86 to 95°]", "Nb2": "6 O (3 at 2.01 and 3 at 2.05 Å) [NbO₆ octahedron]", "Si": "6 O (3 at 1.76 and 3 at 1.78 Å) [SiO₆ octahedron]", "P1 and P2": "4 O at 1.51 to 1.55 Å", "O1, O2, O4, O5, O6 and O7": "1 P at 1.52 to 1.55 Å and 1 Nb at 1.94 to 2.05 Å (P–O–Nb 147 to 159°)", "O3 and O8": "1 P at 1.51 Å and 1 Si at 1.76 to 1.78 Å (P–O–Si 152 to 159°)"}, "lowest_mixture_of_other_formulas": [{"formula": "Nb2(PO4)3", "space_group": "R-3c", "share_of_atoms": 0.5, "formation_energy_eV_per_atom": -2.595, "structure_is_from": "the Materials Project"}, {"formula": "SiP2O7", "space_group": "P2_1/c", "share_of_atoms": 0.294, "formation_energy_eV_per_atom": -2.508, "structure_is_from": "the Materials Project"}, {"formula": "NbO(PO4)", "space_group": "P2_1/c", "share_of_atoms": 0.206, "formation_energy_eV_per_atom": -2.694, "structure_is_from": "the Materials Project"}], "energy_above_that_mixture_meV_per_atom": 3}, "notes_on_the_results": {"notes": ["Through its 6 O, each Nb shares corners with 6 P. Through its 6 O, Si shares corners with 6 P. Through its 4 O, each P shares corners with 3 Nb and 1 Si.", "The formation energy is relative to bcc Nb, diamond Si, black P (measured enthalpies usually start from red P or else from white P, which lies higher) and O₂ molecules.", "The relaxed crystal is itself among the listed phases, one built by analogy with a form of AlNb₃P₆O₂₄.", "The magnetic order is undecided, since the lowest states are too close to rank with confidence. The spins lie 8.6 Å or more apart and hardly couple, so they would be paramagnetic at all but the lowest temperatures.", "The band gap is indirect, from Γ to the zone-boundary point k = (0, 0.5, 1). Both edges of the gap belong to the majority spin. The least direct gap within one spin lies at Γ. Here k is in the reciprocal axes of the conventional cell.", "Without a U, the gap in r²SCAN of a compound with moments on an open d shell can be several times too narrow."]}, "run_times": {"relaxation_and_ground_state": ["The learned potential PET-MAD, first guess at the structure, which DFT may not use (34 atoms): 21 s on 4 vCPUs (AMD EPYC).", "r²SCAN single point, 10 runs: from 10 s (34 atoms, 3×3×3 k-mesh, spin-polarised, light settings) to 2.8 min (68 atoms, 60 k-points, spin-polarised) on 16 vCPUs (AMD EPYC), summing to 6.6 min.", "r²SCAN single point (34 atoms, 3×3×3 k-mesh, light settings): 13 s on 4 vCPUs (AMD EPYC).", "r²SCAN relaxation, 3 runs (34 atoms): from 18 s (98 k-points, 2 steps) to 2.2 min (98 k-points, spin-polarised, 15 steps) on 16 vCPUs (AMD EPYC), summing to 3.0 min.", "r²SCAN single point with band energies, 2 runs (34 atoms, 98 k-points, spin-polarised): 40 s (bands at 11 k-points) and 92 s (bands at 69 k-points) on 16 vCPUs (AMD EPYC).", "r²SCAN single point (34 atoms, 98 k-points, spin-polarised): 32 s on 16 vCPUs (AMD EPYC).", "Together these used 3.3 vCPU-hours."]}}